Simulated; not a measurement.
{"formula": "Y6AsTe3S2", "space_group": "C2/m", "property": "relaxed structure and formation energy", "method": {"name": "r²SCAN+rVV10", "program": "dft"}, "notes": ["A learned potential took the relaxation's first steps, and DFT finished it. No distortion of lower symmetry was looked for, except any that an order of spins or orbitals brings, so the crystal may be unstable against one.", "The values with spin–orbit coupling rest on a further run, with no atom moved. All the others leave it out.", "The hull is built from a list of measured and predicted phases of these elements, in the same method. Most of those were relaxed by a learned potential and then loosely by DFT, which in a few left the potential's cell as it was.", "In our tests the cohesive energies of 22 transition metals missed by 0.4 eV per atom on average, and a compound carries its elements' errors in proportion.", "The states at the Fermi level are averaged over about 0.1 eV.", "A label such as Y1 counts that element's sites, in the structure's order.", "Our list of phases has no other structure of this formula, so none was compared."], "values": {"formation_energy_eV_per_atom": -1.886, "energy_above_hull_meV_per_atom": 31, "cohesive_energy_eV_per_atom": 5.45, "band_gap_eV": 0.0, "states_at_fermi_level_per_eV_per_atom": 0.31, "unenhanced_sommerfeld_coefficient_mJ_per_K2_per_mol_of_atoms": 0.74, "density_g_per_cm3": 5.75, "volume_Å3_per_atom": 25.4, "magnetic_order": "none", "formation_energy_with_spin_orbit_eV_per_atom": -1.882, "band_gap_with_spin_orbit_eV": 0.0, "states_at_fermi_level_with_spin_orbit_per_eV_per_atom": 0.31, "dimensions_of_bonding": 3, "is_polar": false, "nearest_neighbours_Å": {"Y–S": 2.76, "Y–As": 2.8, "Y–Te": 3.1}, "neighbours": {"Y1": "2 S at 2.76 Å, 1 As at 2.80 Å, 3 Te (1 at 3.10 and 2 at 3.13 Å) and 3 Y (1 at 3.70 and 2 at 3.77 Å) [YS₂AsTe₃ octahedron, angles 81 to 96°]", "Y2": "2 S at 2.76 and 2.77 Å, 1 As at 2.81 Å and 3 Te (1 at 3.11 and 2 at 3.13 Å) [YS₂AsTe₃ octahedron, angles 82 to 96°]", "As": "6 Y (2 at 2.80 and 4 at 2.81 Å)", "Te1": "6 Y (2 at 3.10 and 4 at 3.13 Å)", "Te2": "6 Y (2 at 3.11 and 4 at 3.13 Å)", "S": "6 Y (4 at 2.76 and 2 at 2.77 Å)"}, "lowest_mixture_of_other_formulas": [{"formula": "Y2TeS", "space_group": "P6_3/mmc", "share_of_atoms": 0.667, "formation_energy_eV_per_atom": -1.982, "structure_is_by_analogy": true}, {"formula": "Y2AsTe", "space_group": "P6_3/mmc", "share_of_atoms": 0.333, "formation_energy_eV_per_atom": -1.787, "structure_is_by_analogy": true}], "energy_above_that_mixture_meV_per_atom": 31}, "structure": {"cell": {"a": 7.105, "b": 12.31, "c": 7.363, "beta": 108.79}, "sites": [["Y", "4i", 0.2688, 0, 0.7925], ["Y", "8j", 0.2385, 0.169, 0.2088], ["As", "2a", 0, 0, 0], ["Te", "2d", 0, 0.5, 0.5], ["Te", "4h", 0, 0.1652, 0.5], ["S", "4g", 0, 0.3331, 0]], "relaxed_in": "r²SCAN+rVV10", "before_relaxation": {"source": "a calculated one from the Alexandria database", "space_group": "C2/m", "cell": {"a": 7.144, "b": 12.367, "c": 7.424, "beta": 108.74}, "sites": [["Y", "4i", 0.2701, 0, 0.7937], ["Y", "8j", 0.239, 0.1692, 0.2081], ["As", "2a", 0, 0, 0], ["Te", "2d", 0, 0.5, 0.5], ["Te", "4h", 0, 0.1647, 0.5], ["S", "4g", 0, 0.3329, 0]]}}, "notes_on_the_results": {"notes": ["Through its 1 As, 3 Te and 2 S, each Y shares edges with 12 Y, and corners with 6 Y (Y–S/As/Te–Y 178 to 180°).", "The formation energy is relative to hcp Y (ferromagnetic in r²SCAN+rVV10, unlike the real metal; the moments lower that metal by about 40 meV per Y atom), grey As, trigonal Te and orthorhombic S₈.", "No lower state came from starting with parallel spins."], "on_the_method": {"known_error": "On compounds with a large volume per atom in our tests, it missed measured formation enthalpies by 0.06 eV per atom and volumes by 1.7% on average. Its competing phases and elements may have used any of our builds. Put on one zero, their energies agreed within 0.13 meV per atom in nine of ten, but about one magnetic run in fifty ended in another state."}}, "run_times": {"relaxation_and_ground_state": ["The learned potential PET-MAD, first guess at the structure, which DFT may not use (12 atoms): 17 s on 4 vCPUs (AMD EPYC).", "r²SCAN+rVV10 single point (12 atoms, 32 k-points, spin-polarised): 21 s on 4 vCPUs (AMD EPYC).", "r²SCAN+rVV10 single point, 4 runs (12 atoms): from 6 s (5×5×5 k-mesh, light settings) to 15 s (288 k-points) on 16 vCPUs (AMD EPYC), summing to 44 s.", "r²SCAN+rVV10 relaxation (12 atoms, 135 k-points, 5 steps): 11 s on 16 vCPUs (AMD EPYC).", "r²SCAN+rVV10 single point with band energies (12 atoms, 160 k-points, bands at 227 k-points): 23 s on 16 vCPUs (AMD EPYC).", "r²SCAN+rVV10 single point with density of states (12 atoms, 4×4×4 k-mesh, 8×8×8 k-mesh for the density of states): 16 s on 16 vCPUs (AMD EPYC).", "r²SCAN+rVV10+SOC single point with density of states (12 atoms, 4×4×4 k-mesh, 8×8×8 k-mesh for the density of states): 57 s on 16 vCPUs (AMD EPYC).", "Together these used 43 vCPU-minutes."]}}